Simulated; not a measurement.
{"formula": "PbO", "space_group": "P4/nmm", "property": "the electronic and static permittivities, Born charges and optical vibrations at Γ", "method": {"name": "the dielectric response, starting from the crystal as relaxed in r²SCAN+D3", "program": "our DFT code", "run_in": "r²SCAN+D3", "as_run": ["Our DFT code calculated the response to a field and the vibrations at Γ by perturbation theory in r²SCAN+D3, for the relaxed crystal."], "by_quantity": ["birefringence: r²SCAN+D3, of the electrons alone, at long wavelengths; in size", "refractive index: r²SCAN+D3, of the electrons alone, at long wavelengths"], "in_general": "Perturbation theory gives the electronic permittivity and, except in most magnets, the Born charges. Where it can't take the ground state's functional, another stands in. Harmonic vibrations give the ions' part. Against measurements, r²SCAN's electronic permittivity was typically 5% off (HSE06's 2%), at worst 31% high or 66% low, and the top frequency 3%. Across 120 crystals, r²SCAN's static permittivity was typically 4% off below 20, and 21% above. Our DFT code gives the electrons' response and force constants. A repeat uses VASP. Our own scripts take slopes where runs give only forces or Berry phases, impose symmetry and sum rules, find the modes, and apply Gonze and Lee's formulas."}, "notes": ["Our DFT code calculated the response to a field and the vibrations at Γ by perturbation theory in r²SCAN+D3, for the relaxed crystal."], "values": {"electronic_permittivity": 5.93, "static_permittivity": 15.5, "refractive_index": 2.435, "birefringence": 0.104, "lowest_optical_vibration_at_Γ_in_cm⁻¹": 85, "highest_vibration_at_Γ_without_the_longitudinal_shift_in_cm⁻¹": 420, "highest_vibration_at_Γ_with_the_longitudinal_shift_in_cm⁻¹": 491}, "structure": {"origin_choice": 2, "cell": {"a": 3.981, "c": 5.075}, "sites": [["Pb", "2c", 0.25, 0.25, 0.2334], ["O", "2a", 0.75, 0.25, 0]], "relaxed_in": "r²SCAN+D3", "starting_structure": "a measured one from the Crystallography Open Database"}, "notes_on_the_results": {"notes": ["Electronic permittivity ε∞, with the ions held: 6.10 in the plane of a and b and 5.59 along c, with a mean of 5.93. Well below the gap and above the vibrations, the mean gives a refractive index of 2.435, and the birefringence is 0.104, with the lower index for a field along c.", "Born charges in e, as means over directions: Pb +2.89 (principal values +2.29, +3.18 and +3.18), O −2.89 (principal values −3.18, −3.18 and −2.29).", "Static permittivity, with the ions free and the cell held: 19.2 in the plane of a and b and 8.24 along c, with a mean of 15.5. Of the 9.62 that the ions add to the mean, 8.73 comes from the vibration at 252 cm⁻¹ (kinetic energy 93% O) and 0.88 from that at 405 cm⁻¹ (93% O). The polar vibrations' mean frequency, weighted by what each adds and taken over inverse squares, is 260 cm⁻¹.", "Optical vibrations at Γ, without the longitudinal shift, in cm⁻¹: 85 (×2), 152, 252* (×2), 350, 405*, 420 (×2). Those marked * are infrared-active. The lowest one's kinetic energy is 100% Pb, and the highest one's 100% O. With the field that a long polar wave brings, the highest frequency in any direction is 491 cm⁻¹, and that vibration's kinetic energy is 93% O."]}, "run_times": {"this_calculation": ["Our DFT code, r²SCAN+D3 DFPT Γ-point phonons, permittivity and Born charges with their ground state (4 atoms, 192 k-points, 384-point k-mesh for the field's response in a reduced basis, 1,440-point k-mesh for the sum of the electric susceptibility): 56 s on 4 vCPUs (AMD EPYC)."]}}